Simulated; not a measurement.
{"formula": "Sc3SiC", "space_group": "Pm-3m", "property": "plasma frequency and Fermi velocity", "method": {"name": "r²SCAN", "program": "The DFT code and BoltzTraP2 26.3.1", "known_error": "In our tests on 28 metals, its plasma frequencies missed the measured ones by 13% in the median and were mostly too high, most of all in the magnets Fe and FeSn, at 1.7 and 2.6 times the measured."}, "notes": ["BoltzTraP2 interpolated the bands from 110 irreducible k-points. The sums over the Fermi surface are at 300 K, without spin–orbit coupling. The plasma frequency is Drude's, unscreened. All electrons are taken to have one mean free path λ, which isn't calculated. Correlations that make electrons heavier are left out."], "values": {"plasma_frequency_eV": 3.15, "rms_fermi_velocity_1e5_m_per_s": 3.71, "resistivity_times_mean_free_path_1e-16_ohm_m2": 18.9}, "structure": {"cell": {"a": 4.419}, "sites": [["Sc", "3c", 0, 0.5, 0.5], ["Si", "1a", 0, 0, 0], ["C", "1b", 0.5, 0.5, 0.5]], "relaxed_in": "r²SCAN", "starting_structure": "a calculated one, made by putting other elements into a structure from the Materials Project or the Crystallography Open Database and relaxing it with the learned potential PET-OMat"}, "ground_state": {"method": "r²SCAN", "program": "dft", "energy_above_hull_meV_per_atom": 0, "magnetic_order": "none"}, "notes_on_the_results": {"notes": ["On their own k-mesh, these sums have 0.48 states per eV and atom at the Fermi level."]}, "run_times": {"this_property": ["r²SCAN single point with band energies, 3 runs (5 atoms, 500 k-points): from 7 s (bands at 44 k-points) to 10 s (bands at 320 k-points) on 4 vCPUs (AMD EPYC), summing to 24 s.", "BoltzTraP2, band interpolation and Boltzmann transport, 2 runs (5 atoms, 3 bands): 2 s (44 irreducible k-points) and 2 s (110 irreducible k-points) on 4 vCPUs (AMD EPYC).", "Together these used 1.9 vCPU-minutes."]}}